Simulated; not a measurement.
{"formula": "La4Rh3Pd", "space_group": "Pmm2", "property": "relaxed structure and formation energy", "method": {"name": "r²SCAN", "program": "dft", "known_error": "On alloys and other crystals with few anions or none in our tests, it missed measured formation enthalpies by 0.05 eV per atom and volumes by 1.5% on average. Its competing phases and elements may have used any of our builds. Put on one zero, their energies agreed within 0.13 meV per atom in nine of ten, but about one magnetic run in fifty ended in another state."}, "notes": ["A learned potential took the relaxation's first steps, and DFT finished it. No distortion of lower symmetry was looked for, except any that an order of spins or orbitals brings, so the crystal may be unstable against one.", "The hull is built from a list of measured and predicted phases of these elements, in the same method. Most of those were relaxed by a learned potential and then loosely by DFT, which in a few left the potential's cell as it was.", "In our tests the cohesive energies of 22 transition metals missed by 0.4 eV per atom on average, and a compound carries its elements' errors in proportion.", "The states at the Fermi level are averaged over about 0.1 eV.", "A label such as La1 counts that element's sites, in the structure's order.", "The formation energy is relative to double hcp La, fcc Rh and fcc Pd (ferromagnetic in r²SCAN, unlike the real metal; the moments lower that metal by about 10 meV per Pd atom).", "Our list of phases has no other structure of this formula, so none was compared."], "values": {"formation_energy_eV_per_atom": -0.8, "energy_above_hull_meV_per_atom": 23, "cohesive_energy_eV_per_atom": 5.32, "band_gap_eV": 0.0, "states_at_fermi_level_per_eV_per_atom": 0.4, "unenhanced_sommerfeld_coefficient_mJ_per_K2_per_mol_of_atoms": 0.94, "density_g_per_cm3": 8.38, "volume_Å3_per_atom": 24.04, "magnetic_order": "none", "dimensions_of_bonding": 3, "is_polar": true, "nearest_neighbours_Å": {"Rh–Pd": 2.9, "La–Rh": 2.95}, "neighbours": {"La1": "3 Rh (1 at 2.96 and 2 at 3.28 Å), 4 Pd at 3.00 Å and 8 La (2 at 3.84, 4 at 3.91 and 2 at 4.00 Å)", "La2": "5 Rh (4 at 2.98 and 1 at 2.99 Å), 2 Pd at 3.23 Å and 8 La (4 at 3.83, 2 at 3.84 and 2 at 4.00 Å)", "La3": "7 Rh (4 at 2.97, 1 at 3.05 and 2 at 3.31 Å) and 8 La (2 at 3.69, 4 at 3.83 and 2 at 4.00 Å)", "La4": "6 Rh (4 at 2.95 and 2 at 3.19 Å), 1 Pd at 3.24 Å and 8 La (2 at 3.69, 4 at 3.91 and 2 at 4.00 Å)", "Rh1 and Rh2": "7 La at 2.95 to 3.31 Å and 2 Rh at 3.01 Å", "Rh3": "2 Pd at 2.90 Å and 7 La (4 at 2.98, 1 at 3.05 and 2 at 3.28 Å)", "Pd": "2 Rh at 2.90 Å and 7 La (4 at 3.00, 2 at 3.23 and 1 at 3.24 Å)"}, "shortest_distances_of_other_pairs_Å": {"Pd–Pd": 4.0}, "lowest_mixture_of_other_formulas": [{"formula": "LaRh", "space_group": "P6_3/mmc", "share_of_atoms": 0.5, "formation_energy_eV_per_atom": -0.812, "structure_is_from": "Alexandria"}, {"formula": "La2RhPd", "space_group": "C2/m", "share_of_atoms": 0.5, "formation_energy_eV_per_atom": -0.835, "structure_is_by_analogy": true}], "energy_above_that_mixture_meV_per_atom": 23}, "structure": {"cell": {"a": 3.998, "b": 4.278, "c": 11.244}, "sites": [["La", "1a", 0, 0, 0], ["La", "1b", 0, 0.5, 0.2832], ["La", "1c", 0.5, 0, 0.5024], ["La", "1d", 0.5, 0.5, 0.7697], ["Rh", "1a", 0, 0, 0.7369], ["Rh", "1b", 0, 0.5, 0.5491], ["Rh", "1c", 0.5, 0, 0.2315], ["Pd", "1d", 0.5, 0.5, 0.0576]], "relaxed_in": "r²SCAN", "before_relaxation": {"source": "a calculated one from the Alexandria database", "space_group": "Pmm2", "cell": {"a": 4.011, "b": 4.329, "c": 11.196}, "sites": [["La", "1a", 0, 0, 0], ["La", "1b", 0, 0.5, 0.2824], ["La", "1c", 0.5, 0, 0.5018], ["La", "1d", 0.5, 0.5, 0.77], ["Rh", "1a", 0, 0, 0.7368], ["Rh", "1b", 0, 0.5, 0.5488], ["Rh", "1c", 0.5, 0, 0.2313], ["Pd", "1d", 0.5, 0.5, 0.0559]]}}, "notes_on_the_results": {"notes": ["No lower state came from starting with parallel spins."]}, "run_times": {"relaxation_and_ground_state": ["The learned potential PET-MAD, first guess at the structure, which DFT may not use (8 atoms): 11 s on 4 vCPUs (AMD EPYC).", "r²SCAN single point, 5 runs (8 atoms): from 16 s (60 k-points, spin-polarised) to 44 s (432 k-points) on 4 vCPUs (AMD EPYC), summing to 2.4 min.", "r²SCAN relaxation, 2 runs (8 atoms): 22 s (210 k-points, 8 steps) and 23 s (432 k-points, 4 steps) on 16 vCPUs (AMD EPYC).", "r²SCAN single point with band energies (8 atoms, 240 k-points, bands at 216 k-points): 18 s on 16 vCPUs (AMD EPYC).", "Together these used 27 vCPU-minutes."]}}